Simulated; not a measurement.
{"formula": "Sr2(SO3)(SO4)", "space_group": "Cm", "property": "orbital make-up of the electronic states", "method": {"name": "r²SCAN, with Löwdin's projections of the states", "program": "our DFT code", "known_error": "In our tests on 61 crystals, our DFT code and VASP agreed within 0.05 eV on a centre and 1 point on a share nine times in ten, but another choice of orbitals often changes a share by 10 to 60% of itself, and typically moves a centre by 0.1 eV, or by 0.3 for an early metal's d and 0.7 for a metal's p."}, "notes": ["Our DFT code projects the states on free atoms' orbitals, made orthogonal by Löwdin's method, and our own script averages over energy, so counts and shares are approximate.", "A shell's centre is the mean energy of the middle 80% of its filled states, over all its element's atoms, and its marks are the means around their 10% and 90% points. Its count includes its share of the bonds, so a formally empty shell has one too.", "What a shell has below the lowest energy that is counted, as in the 2s bands of N, O and F, is left out, so its count can be short.", "Energies are from the valence-band top, and states are counted down to −12 eV. A shell may have gaps between its marks, so its centre is a mean and needn't be a level. Weight in a distant band can pull a mark far out, and the centre too.", "The shares of the highest filled and the lowest empty state are means over any states that are degenerate with them. Those within 0.3 eV can differ, since a flatter band nearby can outweigh that state.", "The rest of the states lies in shells that aren't named, such as most elements' outer s, or in no orbital, as between the atoms. Most metals' empty p shells aren't projected on, so their neighbours' counts and shares take in part of that weight.", "The empty d shell of Sr is projected on for the shares, and not for the counts.", "The d shell of Sr is wide enough to take in part of the neighbours' states, so its weight in the filled states can be too high.", "The remaining notes are on the crystal's structure and ground state.", "The gap in r²SCAN is typically 20 to 30% too narrow, by our tests."], "structure": {"cell": {"a": 8.354, "b": 8.654, "c": 4.893, "beta": 111.24}, "sites": [["Sr", "4b", 0, 0.2286, 0], ["S", "2a", 0.2499, 0, 0.6167], ["S", "2a", 0.7433, 0, 0.3843], ["O", "2a", 0.1758, 0, 0.2929], ["O", "2a", 0.4406, 0, 0.7246], ["O", "2a", 0.8534, 0, 0.7093], ["O", "4b", 0.1959, 0.1425, 0.728], ["O", "4b", 0.3, 0.3567, 0.2588]], "relaxed_in": "r²SCAN", "starting_structure": "a calculated one from the Alexandria database"}, "values": {"filled_shells": {"S 3p": {"electrons_per_atom": 1.6, "centre_eV": -5.95, "lower_mark_eV": -7.3, "upper_mark_eV": -1.1}, "O 2p": {"electrons_per_atom": 5.0, "centre_eV": -3.56, "lower_mark_eV": -7.3, "upper_mark_eV": -1.3}}, "shares_within_0.3_eV_of_the_valence_band_top_percent": {"O 2p": 56, "S 3p": 19, "Sr 4d": 7, "the rest": 18}, "shares_within_0.3_eV_of_the_conduction_band_bottom_percent": {"Sr 4d": 37, "S 3p": 19, "O 2p": 11, "the rest": 34}, "shares_of_the_highest_filled_state_percent": {"O 2p": 57, "S 3p": 20, "Sr 4d": 5, "the rest": 18}, "shares_of_the_lowest_empty_state_percent": {"Sr 4d": 39, "S 3p": 17, "O 2p": 10, "the rest": 34}}, "ground_state": {"method": "r²SCAN", "program": "our DFT code", "energy_above_hull_meV_per_atom": 89, "magnetic_order": "none"}, "run_times": {"this_property": ["Our DFT code, r²SCAN single point with density of states, 2 runs (11 atoms, 150 k-points, 1,200-point k-mesh for the density of states): 36 to 42 s each on 16 vCPUs (AMD EPYC).", "Of these, the runs added for the analysis of the shells (methods run: r²SCAN) used 11 vCPU-minutes.", "Of these, the runs added for the analysis of the band edges (methods run: r²SCAN) used 9.6 vCPU-minutes.", "A calculation may also rest on runs that weren't added for it."]}}